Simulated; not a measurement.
{"formula": "Hf3Cu2Zn4", "space_group": "C2/m", "property": "electric field gradients and quadrupole couplings", "method": {"name": "r²SCAN", "program": "dft", "known_error": "In our tests on 74 crystals, 83 quadrupole couplings of various elements lay typically 10% from the measured ones, and within 25% four times in five, though small ones can be far off."}, "notes": ["The gradients are for atoms at rest. Vzz is the tensor's principal value of largest size. A coupling is the size of eQVzz/h, for the isotope's tabulated quadrupole moment Q (Stone, IAEA, INDC(NDS)-0833, 2021). A site's number counts its element's sites in the structure's order.", "Spin–orbit coupling is left out, which can move the gradients at and beside Hf. In our tests it moved some heavy elements' by next to nothing, and Bi's in Bi₂Se₃ by over half."], "structure": {"cell": {"a": 9.626, "b": 4.253, "c": 7.951, "beta": 117.82}, "sites": [["Hf", "2a", 0, 0, 0], ["Hf", "4i", 0.3273, 0, 0.343], ["Cu", "4i", 0.4022, 0, 0.7339], ["Zn", "4i", 0.0439, 0, 0.3778], ["Zn", "4i", 0.2798, 0, 0.9448]], "relaxed_in": "r²SCAN", "starting_structure": "a calculated one from the Alexandria database"}, "values": {"sites": {"Hf1": {"Vzz_1e21_V_per_m2": -19.8, "asymmetry": 0.4, "isotope": "177Hf", "quadrupole_coupling_size_MHz": 1613, "highest_NQR_line_MHz": 340}, "Hf2": {"Vzz_1e21_V_per_m2": -23.9, "asymmetry": 0.09, "isotope": "177Hf", "quadrupole_coupling_size_MHz": 1945, "highest_NQR_line_MHz": 416}, "Cu": {"Vzz_1e21_V_per_m2": 5.03, "asymmetry": 0.1, "Vzz_axis": "at 87° to its shortest bond (to Zn)", "isotope": "63Cu", "quadrupole_coupling_size_MHz": 26.7, "highest_NQR_line_MHz": 13.4}, "Zn1": {"Vzz_1e21_V_per_m2": 7.51, "asymmetry": 0.12, "isotope": "67Zn", "quadrupole_coupling_size_MHz": 22.2, "highest_NQR_line_MHz": 6.63}, "Zn2": {"Vzz_1e21_V_per_m2": 6.31, "asymmetry": 0.23, "isotope": "67Zn", "quadrupole_coupling_size_MHz": 18.6, "highest_NQR_line_MHz": 5.53}}}, "ground_state": {"method": "r²SCAN", "program": "dft", "energy_above_hull_meV_per_atom": 51, "magnetic_order": "none"}, "notes_on_the_results": {"notes": ["By Löwdin's projections, Cu's d orbitals hold 9.68 electrons, and dxy + dx²−y² − (dxz + dyz)/2 − dz² is −0.03, with z along the axis of Vzz. These counts move charge from anions to cations, so they compare only between sites with like neighbours, and to about 0.03 electron. A positive imbalance makes Vzz more positive, but uneven p orbitals, which aren't counted, often outweigh it.", "At Hf1, Hf2, Zn1 and Zn2, a coarser mesh of k-points may change the gradient by up to a quarter, or by 0.04 × 10²¹ V/m² where it is small."]}, "run_times": {"this_property": ["r²SCAN single point with electric field gradients, 2 runs (9 atoms): 40 s (1,536 k-points) and 76 s (2,880 k-points) on 16 vCPUs (AMD EPYC).", "r²SCAN single point (9 atoms, 720 k-points): 28 s on 16 vCPUs (AMD EPYC).", "Together these used 38 vCPU-minutes."]}}